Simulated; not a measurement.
{"material": "amorphous As₂₀S₄₀Se₄₀", "nominal_atomic_percent": {"As": 20.0, "S": 40.0, "Se": 40.0}, "how_its_cells_were_made": "A learned potential (a NEP) cooled 6 melts of about 100 atoms (starting temperature 1200 K) at 0.7 K/ps, under 0.3 GPa, and another, PET-MAD, annealed them. VASP, in r²SCAN+rVV10 without spin, then relaxed each glass's atoms and volume at 0 K. The melts were cooled under a load, which was chosen to bring six trial glasses near their measured densities. So fast a quench leaves more disorder than a real glass has, and the composition may really crystallise or unmix.", "cell": "Number 6 of 6. One cell's values scatter about the glass's.", "atoms_in_the_cell": {"As": 20, "S": 40, "Se": 40}, "structure": {"method": "A learned potential's quench, last relaxed in r²SCAN+rVV10 by our DFT code.", "cubic_cell_side_angstrom": 14.17, "positions_angstrom": {"As": [[13.02, 11.81, 3.01], [8.64, 8.51, 13.69], [6.52, 12.28, 9.17], [9.19, 7.73, 9.8], [0.29, 8.32, 4.45], [2.94, 14.09, 0.6], [13.77, 11.55, 13.82], [13.28, 3.2, 12.41], [14.09, 3.5, 8.31], [0.51, 6.06, 13.09], [13.68, 1.08, 2.05], [7.38, 0.56, 0.3], [9.38, 3.42, 9.15], [2.41, 2.92, 12.92], [9.14, 7.16, 2.94], [12.67, 14.1, 6.81], [10.46, 12.68, 14.0], [3.05, 2.72, 8.46], [9.77, 8.81, 6.53], [0.31, 4.31, 1.52]], "S": [[8.42, 4.43, 4.91], [7.28, 5.85, 7.9], [13.26, 5.25, 11.47], [1.54, 8.05, 10.8], [10.78, 13.06, 6.03], [0.38, 8.24, 12.52], [10.06, 3.46, 11.36], [4.38, 3.57, 6.76], [1.19, 1.76, 7.56], [12.31, 7.79, 3.94], [3.12, 7.22, 1.12], [3.46, 7.78, 11.38], [11.73, 10.58, 1.81], [6.74, 10.87, 6.23], [9.88, 12.19, 7.64], [4.09, 12.97, 5.96], [6.26, 9.77, 11.62], [7.53, 10.05, 4.57], [0.56, 9.29, 7.55], [2.72, 1.7, 2.05], [8.84, 1.23, 8.9], [13.32, 6.09, 0.71], [9.61, 10.14, 4.72], [0.87, 2.12, 11.4], [3.88, 13.92, 7.75], [8.43, 6.72, 11.46], [5.76, 7.07, 8.31], [10.72, 9.27, 13.14], [3.79, 8.87, 6.21], [9.7, 4.94, 3.4], [1.34, 5.16, 3.37], [11.7, 2.21, 11.07], [0.7, 9.05, 2.33], [6.13, 9.98, 1.21], [0.56, 12.35, 1.56], [11.67, 1.88, 7.55], [12.66, 13.44, 8.98], [6.68, 10.05, 9.61], [0.55, 13.08, 9.16], [2.75, 8.9, 2.23]], "Se": [[4.82, 13.31, 1.87], [5.95, 1.62, 4.46], [2.68, 9.84, 7.87], [0.73, 11.26, 10.38], [6.89, 7.12, 3.89], [7.17, 3.72, 12.98], [4.13, 12.49, 9.44], [11.68, 7.33, 6.05], [1.38, 0.97, 3.64], [1.52, 12.14, 12.45], [9.03, 6.43, 0.65], [12.54, 13.49, 13.14], [9.52, 0.59, 13.27], [6.25, 13.0, 5.51], [13.54, 4.53, 6.18], [6.22, 2.38, 6.75], [7.52, 2.86, 1.0], [7.08, 4.15, 9.44], [11.64, 8.04, 10.23], [5.68, 11.88, 0.18], [11.04, 10.34, 7.94], [4.07, 1.19, 13.05], [11.11, 6.31, 8.78], [9.94, 11.08, 12.14], [7.01, 1.06, 10.18], [1.92, 4.85, 8.53], [11.94, 14.07, 3.14], [7.42, 13.15, 11.2], [6.47, 4.78, 3.9], [14.13, 10.39, 5.71], [5.26, 5.07, 13.12], [3.34, 5.48, 2.5], [12.63, 3.22, 2.55], [8.22, 13.71, 2.4], [4.11, 9.9, 11.94], [4.11, 6.77, 6.74], [3.78, 4.28, 11.47], [8.23, 1.44, 3.74], [11.49, 3.28, 5.89], [8.33, 10.05, 1.49]]}}, "density": {"method": "The volume that VASP's r²SCAN+rVV10 gave after the learned potential's quench.", "known_error": "It was about 4% under the measured density in 32 chalcogenide glasses and films.", "g_per_cm3": 3.47}, "thermal_conductivity": {"method": "Calculated by the harmonic theory of Allen and Feldman, in r²SCAN+rVV10 without spin, by our plane-wave PAW DFT code. That relaxed the cell's atoms again at its volume, to 0.003 eV/Å, and found its force constants by perturbation theory, at 300 eV and Γ. They were interpolated to 4×4×4 wavevectors. The long-ranged forces of the Born charges are left out in this cell, where the filled and empty levels at that k-point, which may be a defect's, lie within 0.5 eV, and the levels there are smeared by 0.05 eV. A mode's diffusivity sums its couplings to the others by the heat flux, and we gave that sum's delta function a Gaussian's standard deviation of 0.45 meV, which is four spacings of the lower half of the modes. The modes have Bose–Einstein statistics, and the structure is frozen at every temperature. Anharmonicity, the long free paths of sound waves, any electrons' heat and a film's interfaces are left out.", "known_error": "It usually reads low, and it failed its check on changes. For about 35 chalcogenide glasses and films at room temperature, it gave a median of about 0.75 of the measured value, and 0.6 to 1.15 for eight in ten. Most bulk selenides read about 0.7, as did Ge₂Sb₂Te₅, the best-measured film, while one laboratory's films and two Te-rich glasses mostly read high. It followed the changes among bulk Ge–Ga–Se glasses, but among like tellurides it did worse than assuming none. Other temperatures are unchecked, and many such glasses soften or crystallise below 600 K.", "at_300_k_w_per_m_k": 0.147, "along_x_y_and_z_at_300_k_w_per_m_k": [0.146, 0.166, 0.13], "by_temperature_w_per_m_k": {"100 K": 0.135, "150 K": 0.142, "200 K": 0.145, "250 K": 0.146, "300 K": 0.147, "400 K": 0.148, "500 K": 0.149, "600 K": 0.149}}, "run_times": ["r²SCAN+rVV10 relaxation, perturbation theory and Allen–Feldman sums in our DFT code (100 atoms): 788 s on 16 vCPUs (AMD EPYC)."]}